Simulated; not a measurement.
{"film": "amorphous In–Ga–Zn oxide (In:Ga:Zn = 2:2:1)", "defect": "one added H", "method": "Plane-wave PAW DFT in VASP 6.6.1, with the potentials In_d, Ga_d_GW, Zn, O and H, at 450 eV, in a periodic amorphous cell of about 72 metal atoms, made self-consistent at the one k-point (¼, ¼, ¼). Each run begins with a rough one in PBEsol, which in a charged cell gives a BRMIX warning, as it starts from neutral atoms. Every run is a single point at a structure that r²SCAN relaxed in our DFT code, in a cell that a learned potential had quenched. A defect's structure is a minimum from a search about one site. It needn't be the lowest there, nor its charge the stable one. The cell has one defect for about 100 O, and a uniform background cancels any charge. Its O are matched to the perfect film's by the least movement, which also names any vacant site, and a distance from the defect is from the nearest of that site and its H. r²SCAN and LAK are meta-GGAs, and HSE06 is a screened hybrid. A quadrupole coupling, as NMR sees it, is C_Q = eQV_zz/h, where V_zz is the largest principal value in size of the electric field gradient at the nucleus, with the atoms at rest and no spin. η is that tensor's asymmetry, from 0 to 1, and near 1 the sign of C_Q means little. Q is 2.85783 for ²H, −25.58 for ¹⁷O, 772 for ¹¹⁵In, 107 for ⁷¹Ga and 122 for ⁶⁷Zn, in mb (Pyykkö, Mol. Phys. 116, 1328, 2018), the last good to 8%. The cores are frozen, so their polarisation is left out. The atoms described are any H, any hydroxyl's O, the nearest metal to any H on metal and, where electrons are trapped, the nearby metal or pair of metals whose spheres gain most s electrons in r²SCAN. Beside an H, those must also match the metals that hold the electrons in our DFT code. If that leaves no O or no metal, the most changed one is added, which is that within 4 Å whose 1s level the defect moves most, up or down. In, Ga and Zn count as bonded to O within 2.65, 2.35 and 2.5 Å, and to H within 2.45, 2.2 and 2.25, and H to O within 1.3.", "film's_making": "The film is modelled by 8 cubic, periodic and stoichiometric cells of 168 atoms, with no surface and no hydrogen of their own. A learned potential cooled each from a melt, at 10 K/ps from 1,900 to 700 K, at no pressure. r²SCAN relaxed the cells to zero pressure, though a cube keeps a shear stress of about 1 GPa, and aged them: it put a vacancy (neutral, and +2) or a proton at each O, or a hydride beside each metal atom, relaxed, undid that and relaxed again, and kept any form that was over 0.04 eV lower with no O–O or metal–metal bond. A wider search can still find lower ones. A sputtered or ALD film isn't made so, and its structure may differ.", "known_errors": "Against PySCF's r²SCAN with all electrons in 11 small molecules, the gradients at In, Ga and Zn were on average 10 to 12% too small with the usual potentials, and 2 to 4% with semicore ones, which free the next s and p shells. With either they were about 4% too small at O, and 3% too large at H. In four cells of amorphous InGaZnO₄, semicore potentials raised In's by 10%, Ga's by 9% and Zn's by 4%. No value here is corrected for that. In five defects' cells with the usual potentials, a cutoff of 600 eV or four k-points moved an element's in r²SCAN by under 1% on average. No larger cell was tried, and no second code has repeated a film.", "lab_check": "Against seven measured couplings of Zn, Ga and O in crystalline oxides and hydroxides, r²SCAN's median miss was 20%, which misses our bar of 15%, LAK's 20% and HSE06's 18%. r²SCAN's were 20 to 26% too small at three Ga, 43% at the one Zn, and up to 17% too large at three O. With semicore potentials, which we tried afterwards, its median miss was 18%. We found none at In or H, or in a film.", "series": "Quadrupole couplings: added H atoms in amorphous In–Ga–Zn oxide (In:Ga:Zn = 2:2:1)", "cell": {"name": "cell 1, site 86", "atoms_with_no_defect": "In28 Ga28 Zn14 O98", "side_Å": 12.92, "film's_density_g/cm³": 5.88}, "charge": "−1", "hydrogen_is": "H on metal", "atoms_within_4_Å_of_the_defect_or_described_below,_by_their_numbers_in_this_cell,_xyz_in_Å": "H 168: 0.00 0.00 0.00; In 12: -1.59 0.83 -0.41; In 23: 0.72 -0.61 1.65; O 120: 1.48 1.54 1.33; O 139: -0.39 1.05 -2.30; O 86: -1.17 -0.19 2.33; O 160: -2.28 -1.22 -0.41; O 102: 2.23 -0.08 -1.39; Ga 41: 0.80 -0.28 -2.54; O 147: 1.63 -2.20 0.49; O 72: -0.04 -1.95 -2.37; O 122: -1.20 2.81 0.53; Ga 39: 0.59 3.04 0.65; O 70: 1.56 2.90 -0.94; In 17: 3.04 1.57 -0.27; Ga 33: 3.10 -1.51 -0.56; O 74: -3.62 0.85 0.75; In 11: -2.08 -2.54 -1.96; O 154: 2.23 -0.19 3.16; O 157: -2.96 1.72 -1.83; In 15: 0.91 -3.53 -1.36; Ga 32: -1.28 1.15 3.50", "about_this_form": ["This form came from a search for H on metal, which usually isn't the lowest at this charge: in r²SCAN a hydroxyl beside a metal–metal bond is often lower."], "nuclei": [{"nucleus": "²H of atom 168", "is": "an H on metal", "neighbours_(and_how_many_O_each_metal_has)": "In at 1.84 Å (5 O), In at 1.90 Å (5 O); nearest O at 2.52 and 2.56 Å", "C_Q_MHz": {"r²SCAN": 0.063, "LAK": 0.065, "HSE06": 0.065}, "η": {"r²SCAN": 0.32, "LAK": 0.33, "HSE06": 0.31}}, {"nucleus": "¹⁷O of atom 86", "is": "the most changed O within 4 Å", "neighbours_(and_how_many_O_each_metal_has)": "Ga at 1.78 Å (4 O), In at 2.06 Å (5 O)", "from_the_defect_Å": 2.62, "in_the_perfect_film": "Ga at 1.84 Å (4 O), In at 2.05 Å (5 O), In at 2.30 Å (6 O)", "moved_from_there_Å": 0.7, "in_the_perfect_film_in_r²SCAN": {"C_Q_MHz": 5.17, "η": 0.37}, "C_Q_MHz": {"r²SCAN": 4.59, "LAK": 4.32, "HSE06": 4.79}, "η": {"r²SCAN": 0.6, "LAK": 0.6, "HSE06": 0.62}}, {"nucleus": "¹¹⁵In of atom 12", "is": "the nearest metal to an H on metal", "neighbours": "O at 2.16, 2.17, 2.23, 2.25 and 2.34 Å; H at 1.84 Å; nearest metal Ga at 3.19 Å", "from_the_defect_Å": 1.84, "in_the_perfect_film": "O at 2.14, 2.18, 2.18, 2.24, 2.26 and 2.30 Å; nearest metal Ga at 3.15 Å", "moved_from_there_Å": 0.13, "in_the_perfect_film_in_r²SCAN": {"C_Q_MHz": 137, "η": 0.83}, "C_Q_MHz": {"r²SCAN": -180, "LAK": -181, "HSE06": -186}, "η": {"r²SCAN": 0.93, "LAK": 0.91, "HSE06": 0.94}}], "other_atoms_within_4_Å": {"columns": "the atom (and its neighbours), its distance from the defect in Å, C_Q in MHz in the perfect film in r²SCAN, the same here in r²SCAN, LAK and HSE06, and η here in r²SCAN", "rows": ["In 23 (5 O and 1 H, was 5 O) 1.90 -222 193 192 202 0.58", "O 120 (In2GaZn) 2.52 -2.50 -2.08 -2.00 -2.16 0.84", "O 139 (InGaZn) 2.56 6.45 5.74 5.35 5.97 0.12", "O 160 (In3) 2.62 5.08 5.21 4.75 5.54 0.19", "O 102 (InGa2) 2.63 4.32 4.96 4.61 5.17 0.57", "Ga 41 (4 O) 2.68 9.1 12.4 12.5 -13.1 0.99", "O 147 (In3Ga) 2.78 3.31 3.13 2.91 3.33 0.17", "O 72 (In2Ga) 3.07 5.11 5.31 4.93 5.55 0.57", "O 122 (InGa2) 3.11 6.10 5.90 5.52 6.10 0.15", "Ga 39 (4 O) 3.17 16.7 15.0 15.0 15.7 0.77", "O 70 (InGa2) 3.43 5.11 5.18 4.86 5.39 0.65", "In 17 (6 O) 3.43 66 -57 -57 -58 0.73", "Ga 33 (5 O) 3.49 19.9 17.4 17.5 17.9 0.73", "O 74 (In3Ga) 3.79 -3.24 -3.27 -3.17 -3.38 0.81", "In 11 (5 O) 3.83 161 149 146 156 0.39", "O 154 (In2Zn2) 3.88 1.53 1.58 1.52 1.65 0.40", "O 157 (InGa2Zn) 3.88 -3.32 -3.28 -3.19 -3.37 0.80", "In 15 (6 O) 3.89 -166 154 151 164 0.98", "Ga 32 (4 O) 3.90 9.0 -18.9 -19.0 -20.0 0.78"]}, "run_times": ["r²SCAN ground state, with core levels and field gradients, in VASP, 2 runs (168 to 169 atoms): 739 to 822 s each on 16 vCPUs (AMD EPYC, Intel Xeon).", "LAK ground state, with core levels and field gradients, in VASP (169 atoms): 848 s on 16 vCPUs (AMD EPYC).", "HSE06 ground state, with core levels and field gradients, in VASP (169 atoms): 3,847 s on 16 vCPUs (Intel Xeon)."]}